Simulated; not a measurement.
{"formula": "Ba5Nb2O9(O2)", "space_group": "C2/c", "property": "phonon spectrum", "method": {"name": "harmonic phonons by finite displacements in r²SCAN", "program": "Our DFT code for the forces and phonopy 4.13 for the interpolation, with our own scripts for the force constants and sums", "known_error": "In our tests of r²SCAN, 11 of 136 crystals with a measured structure had an imaginary mode, and in 7 crystals whose lowest mode was at 20i to 73i cm⁻¹, VASP's lay within 9 cm⁻¹ of it."}, "notes": ["The force constants are from frozen waves at 6 distinct wavevectors, on a superlattice that is at least 12 Å across.", "The LO–TO splitting is from Born charges and ε∞ found by perturbation theory in our DFT code with r²SCAN.", "The zone's boundary is listed only where a wave doubles the cell.", "The dispersion's lines are in the reciprocal axes of the conventional cell, and run from Γ up to the wave that doubles the primitive cell. A point with * is interpolated, which is least sure for the lowest branches, and can make a real mode imaginary. At ζ = 0 the longitudinal modes have their shift for that direction. Only the lowest and the highest modes are listed, and … stands for the rest.", "A negative frequency is an imaginary one.", "Wavevectors q are in the reciprocal axes of the conventional cell. After ≡ comes the shortest equivalent one.", "The remaining notes are on the crystal's structure and ground state.", "In a wide-gap oxide of Ti, V, Nb, Ta, Mo or W, the gap in r²SCAN is typically 0 to 15% below the measured edge of absorption, by our tests."], "caution": "Some of these results are doubtful; see the notes after them.", "values": {"has_imaginary_modes": true, "most_imaginary_frequency_cm-1": -17, "most_imaginary_at": "Γ", "highest_frequency_cm-1": 856, "optical_frequencies_at_gamma_cm-1": [-17, 30, 34, 35, 41, 43, 44, 44, 55, 68, 70, 72, 78, 81, 82, 86, 88, 89, 89, 93, 94, 94, 97, 101, 104, 106, 106, 112, 113, 114, 115, 116, 116, 116, 122, 122, 124, 129, 129, 132, 135, 153, 154, 154, 157, 157, 159, 163, 167, 174, 175, 178, 180, 183, 185, 192, 196, 283, 283, 285, 292, 293, 296, 297, 297, 299, 304, 309, 323, 325, 329, 336, 337, 341, 343, 343, 368, 385, 396, 414, 415, 422, 423, 439, 439, 441, 441, 520, 562, 563, 590, 599, 601, 601, 608, 619, 620, 622, 626, 752, 782, 795, 799, 856, 856], "frequencies_at_zone_boundary_cm-1": {"q = (1, 0, 0) ≡ (0, 1, 0)": [-11, 47, 53, 55, 56, 58, 64, 67, 67, 69, 69, 73, 73, 74, 75, 75, 78, 81, 84, 85, 86, 87, 89, 93, 97, 103, 103, 106, 113, 115, 119, 122, 125, 128, 129, 131, 132, 139, 140, 140, 144, 146, 153, 156, 157, 165, 167, 171, 174, 181, 186, 188, 192, 196, 198, 204, 205, 205, 209, 211, 255, 261, 275, 279, 280, 284, 286, 293, 299, 313, 318, 321, 322, 322, 323, 334, 353, 354, 358, 360, 414, 417, 424, 425, 428, 428, 429, 429, 467, 474, 481, 485, 527, 528, 604, 604, 606, 607, 683, 694, 704, 714, 739, 740, 774, 775, 856, 856], "q = (0, 0, 1/2)": [12, 12, 22, 22, 23, 23, 35, 35, 46, 46, 56, 56, 64, 64, 75, 75, 81, 81, 85, 85, 89, 89, 94, 94, 100, 100, 101, 101, 104, 104, 108, 108, 113, 113, 117, 117, 119, 119, 126, 126, 127, 127, 132, 132, 153, 153, 157, 157, 166, 166, 172, 172, 180, 180, 180, 180, 183, 183, 194, 194, 284, 284, 292, 292, 295, 295, 298, 298, 306, 306, 324, 324, 333, 333, 336, 336, 343, 343, 376, 376, 394, 394, 415, 415, 423, 423, 439, 439, 441, 441, 563, 563, 590, 590, 600, 600, 608, 608, 620, 620, 627, 627, 784, 784, 798, 798, 856, 856], "q = (1/2, 1/2, 1/2)": [18, 35, 46, 52, 54, 58, 62, 64, 66, 68, 72, 74, 75, 75, 76, 76, 77, 82, 83, 87, 89, 89, 92, 95, 100, 101, 104, 104, 105, 108, 114, 119, 123, 125, 129, 129, 134, 135, 135, 143, 146, 148, 153, 154, 158, 159, 166, 166, 170, 172, 184, 188, 195, 196, 200, 202, 203, 207, 211, 211, 258, 262, 276, 279, 280, 282, 287, 288, 307, 309, 314, 321, 324, 325, 327, 333, 351, 351, 360, 367, 404, 407, 414, 414, 425, 425, 442, 443, 464, 467, 498, 501, 528, 529, 602, 606, 619, 620, 668, 680, 699, 705, 742, 743, 777, 777, 856, 856], "q = (1/2, 1/2, 0)": [20, 35, 46, 52, 53, 58, 60, 64, 67, 69, 70, 74, 74, 74, 76, 77, 79, 80, 84, 85, 89, 90, 93, 93, 99, 101, 102, 104, 109, 111, 114, 118, 121, 126, 128, 129, 132, 136, 136, 146, 146, 146, 150, 156, 157, 159, 163, 169, 170, 175, 184, 189, 190, 199, 200, 202, 203, 206, 207, 214, 256, 266, 276, 279, 281, 282, 286, 289, 298, 311, 318, 320, 322, 325, 327, 336, 351, 351, 362, 364, 405, 408, 414, 414, 425, 425, 442, 443, 463, 468, 498, 501, 528, 529, 602, 606, 619, 620, 669, 678, 702, 703, 742, 743, 776, 777, 856, 856], "q = (1, 0, 1/2) ≡ (0, 1, 1/2)": [28, 28, 55, 55, 57, 57, 67, 67, 68, 68, 72, 72, 75, 75, 76, 76, 77, 77, 83, 83, 88, 88, 94, 94, 98, 98, 106, 106, 110, 110, 120, 120, 129, 129, 132, 132, 135, 135, 141, 141, 143, 143, 154, 154, 162, 162, 168, 168, 178, 178, 187, 187, 196, 196, 200, 200, 204, 204, 210, 210, 256, 256, 279, 279, 280, 280, 291, 291, 309, 309, 319, 319, 321, 321, 328, 328, 353, 353, 360, 360, 416, 416, 425, 425, 428, 428, 429, 429, 470, 470, 483, 483, 528, 528, 604, 604, 607, 607, 687, 687, 710, 710, 739, 739, 774, 774, 856, 856]}, "dispersion_cm-1": {"(ζ, 0, 0)": {"ζ = 0": [0, 0, 0, 2, 30, 35, 35, 41, 43, 44, 44, 55, 70, 72, 75, 78, 81, "…", 752, 782, 795, 799, 856, 856], "ζ = 1/2*": [21, 30, 42, 43, 56, 56, 59, 60, 61, 65, 73, 73, 76, 79, 81, "…", 743, 775, 776, 856, 856], "ζ = 1": [-11, 47, 53, 55, 57, 58, 64, 67, 67, 69, 69, 73, 73, 74, 75, "…", 739, 740, 774, 775, 856, 856]}, "(0, ζ, 0)": {"ζ = 0": [-17, 0, 0, 0, 34, 35, 41, 43, 43, 44, 49, 55, 68, 70, 72, 81, 82, "…", 752, 782, 795, 799, 856, 856], "ζ = 1/2*": [25, 34, 39, 49, 49, 50, 50, 61, 61, 63, 66, 70, 72, 72, 77, 78, "…", 747, 759, 784, 785, 856, 856], "ζ = 1": [-11, 47, 53, 55, 57, 58, 64, 67, 67, 69, 69, 73, 73, 74, 75, "…", 739, 740, 774, 775, 856, 856]}, "(0, 0, ζ)": {"ζ = 0": [-17, 0, 0, 0, 30, 34, 35, 41, 44, 44, 44, 55, 69, 70, 72, 78, 81, 82, "…", 782, 786, 795, 799, 856, 856], "ζ = 1/4*": [-14, 11, 12, 25, 26, 32, 33, 35, 36, 51, 52, 54, 67, 68, 73, "…", 783, 785, 796, 799, 856, 856], "ζ = 1/2": [12, 12, 22, 22, 23, 23, 35, 35, 46, 46, 56, 56, 64, 64, 75, 75, 81, 81, 85, 85, 89, 89, 94, 94, 100, 100, 101, 101, 104, 104, "…", 621, 621, 627, 627, 784, 784, 798, 798, 856, 856]}}, "density_of_states": {"bin_width_cm-1": 50, "percent_of_modes": [4, 19, 16, 13, 3, 8, 8, 4, 6, 3, 2, 1, 4, 2, 2, 2, 0, 2], "percent_imaginary": "<0.1"}, "mean_frequency_cm-1": null, "zero_point_energy_meV_per_atom": null, "vibrational_entropy_J_per_K_mol_atoms": null, "isochoric_heat_capacity_J_per_K_mol_atoms": null}, "structure": {"cell": {"a": 6.077, "b": 10.46, "c": 18.371, "beta": 91.43}, "sites": [["Ba", "4e", 0, 0.163, 0.25], ["Ba", "8f", 0.0027, 0.4992, 0.3608], ["Ba", "8f", 0.0112, 0.1641, 0.4774], ["Nb", "8f", 0.0063, 0.1672, 0.6699], ["O", "4e", 0, 0.6853, 0.25], ["O", "8f", 0.027, 0.0064, 0.6235], ["O", "8f", 0.1056, 0.4635, 0.5009], ["O", "8f", 0.208, 0.2436, 0.8928], ["O", "8f", 0.2201, 0.0964, 0.7572], ["O", "8f", 0.2413, 0.2563, 0.3722]], "relaxed_in": "r²SCAN", "starting_structure": "a calculated one from the Alexandria database"}, "ground_state": {"method": "r²SCAN", "program": "our DFT code", "energy_above_hull_meV_per_atom": 0, "magnetic_order": "none"}, "notes_on_the_results": {"notes": ["There are imaginary modes at 2 of the 6 wavevectors that were calculated. The lowest calculated mode is 17i cm⁻¹ at Γ. It has 66% of its kinetic energy on O and 34% on Ba. O moves furthest. So the crystal would probably distort at 0 K, unless zero-point motion prevents it. Heat can make such a structure stable, which harmonic phonons can't show.", "The optical frequencies at Γ are without the shift of the longitudinal modes, which takes none above the highest.", "The sums over the modes don't count as values, since they need every mode to be real. With every imaginary mode taken as a real one of the same size, the sums over the zone give a mean frequency of 274 cm⁻¹, a zero-point energy of 50.9 meV per atom, and at 298 K an entropy of 28.5 and a heat capacity of 20.8 J/(K·mol of atoms). The lowest gap in the spectrum runs from 222 to 254 cm⁻¹."]}, "run_times": {"this_property": ["Our DFT code, r²SCAN single point, 247 runs: from 19 s (36 atoms, 64 k-points) to 2.2 min (72 atoms, 32 k-points) on 16 vCPUs, summing to 3.9 h.", "Our DFT code, r²SCAN DFPT permittivity and Born charges with their ground state (36 atoms, 24 k-points, further k-points of its own for the field's response): 33 s on 16 vCPUs (AMD EPYC).", "phonopy, phonon spectrum and thermal properties from given force constants (36 atoms): 28 s on 4 vCPUs (Intel Xeon).", "phonopy, phonon density of states from given force constants (36 atoms): 6 s on 4 vCPUs (Intel Xeon).", "phonopy, phonon dispersion from given force constants (36 atoms): 2 s on 4 vCPUs (Intel Xeon).", "Together these used 63 vCPU-hours."]}}